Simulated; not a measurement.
{"formula": "Ni12Sn3Ge", "space_group": "P4/mmm", "property": "Mössbauer parameters", "of": {"nucleus": "119Sn"}, "method": {"name": "r²SCAN", "program": "dft", "known_error": "In our tests its isomer shifts missed 27 measured ones by 0.12 mm/s on average, and its splittings were typically a quarter off, and too large for tin(II)."}, "notes": ["The parameters are for atoms at rest. Velocities are for the γ ray of 23.87 keV. The splitting has the sign of eQVzz, for the excited level's tabulated quadrupole moment Q of −132 mb (Stone, IAEA, INDC(NDS)-0833, 2021). A site's number counts its element's sites in the structure's order.", "The hyperfine field rests on the calculated magnetic order, leaves out its orbital and dipolar parts, and isn't given as a value. At Sb in Pd₂MnSb it was 15% too large (Phys. Rev. C 13, OSTI 7362589).", "The isomer shift is against CaSnO₃ or SnO₂, from the density at the nucleus by a straight line that is fitted to the measured shifts of 27 sites. How well it ranks similar crystals hasn't been tested.", "Spin–orbit coupling is left out, which can move the gradients at and beside Sn. In our tests it moved some heavy elements' by next to nothing, and Bi's in Bi₂Se₃ by over half.", "The gradients are those of the magnetic state, whose order, uneven filling of the orbitals or slight distortion can give a site a gradient or an asymmetry that the structure's symmetry forbids."], "caution": "The crystal's structure or ground state is in some doubt; see the notes after the results.", "values": {"sites": {"Sn1": {"isomer_shift_mm_per_s": 1.41, "quadrupole_splitting_mm_per_s": -0.01, "Vzz_1e21_V_per_m2": 0.079, "asymmetry": 0, "Vzz_axis": "along c", "contact_hyperfine_field_T": null}, "Sn2": {"isomer_shift_mm_per_s": 1.42, "quadrupole_splitting_mm_per_s": -0.08, "Vzz_1e21_V_per_m2": 0.99, "asymmetry": 0, "Vzz_axis": "along c", "contact_hyperfine_field_T": null}}, "mean_isomer_shift_mm_per_s": 1.41}, "structure": {"cell": {"a": 3.658, "c": 14.547}, "sites": [["Ni", "1a", 0, 0, 0], ["Ni", "1b", 0, 0, 0.5], ["Ni", "2g", 0, 0, 0.2561], ["Ni", "4i", 0, 0.5, 0.1279], ["Ni", "4i", 0, 0.5, 0.3849], ["Sn", "1c", 0.5, 0.5, 0], ["Sn", "2h", 0.5, 0.5, 0.2554], ["Ge", "1d", 0.5, 0.5, 0.5]], "relaxed_in": "r²SCAN", "starting_structure": "a calculated one from the Alexandria database"}, "ground_state": {"method": "r²SCAN", "program": "dft", "energy_above_hull_meV_per_atom": 9, "magnetic_order": "ferromagnetic", "kind_of_order_is_decided_in_this_method": false}, "notes_on_the_results": {"notes": ["At Sn1 the calculation gives a contact hyperfine field of −1.3 T, counted as positive along the crystal's net spin moment.", "At Sn2 the calculation gives a contact hyperfine field of −1.0 T, counted as positive along the crystal's net spin moment.", "By Löwdin's projections, Sn1's valence shell holds 1.47 s and 3.03 p electrons, of which the p orbital along the axis of Vzz holds 1.02 electrons, and the two across it 1.01 each on average; Sn2's valence shell holds 1.47 s and 3.02 p electrons, of which the p orbital along the axis of Vzz holds 1.00 electrons, and the two across it 1.01 each on average. These counts move charge from anions to cations, so they compare only between sites with like neighbours, and to about 0.03 electron. In our tests an imbalance of under 0.2 electron followed the gradient poorly. In a few test crystals an s electron was worth about +3.6 mm/s of shift, and a p electron −0.4.", "The remaining notes are on the crystal's structure and ground state.", "The magnetic order is undecided, since the lowest states are too close to rank with confidence. DFT often gives a metal weak moments that the real one lacks, so this one's may not be real."]}, "run_times": {"this_property": ["r²SCAN single point with electric field gradients, 2 runs (16 atoms, spin-polarised): 49 s (484 k-points) and 83 s (972 k-points) on 16 vCPUs (AMD EPYC).", "r²SCAN single point (16 atoms, 1,296 k-points, spin-polarised): 1.8 min on 16 vCPUs (AMD EPYC).", "Together these used 63 vCPU-minutes."]}}